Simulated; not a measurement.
{"material": "amorphous Ta₈₀Ni₂₀", "nominal_atomic_percent": {"Ni": 20.0, "Ta": 80.0}, "how_its_cells_were_made": "The learned potential PET-MAD-S 1.6 cooled 6 melts of about 100 atoms (starting temperature 2600 to 2800 K) at 21 to 63 K/ps, with its pressure corrected to DFT's, to 45% of their starting temperature, and then to 300 K in a few ps. VASP, in r²SCAN at one k-point, without spin, then relaxed each glass's atoms and volume at 0 K. So fast a quench leaves more disorder than a real glass has, and the composition may really crystallise or unmix.", "cell": "Number 6 of 6. One cell's values scatter about the glass's.", "atoms_in_the_cell": {"Ni": 20, "Ta": 80}, "structure": {"method": "A learned potential's quench, relaxed in r²SCAN by VASP.", "cubic_cell_side_angstrom": 11.924, "positions_angstrom": {"Ni": [[1.05, 5.71, 10.68], [11.29, 10.29, 0.92], [9.92, 1.21, 4.94], [0.29, 3.54, 1.64], [3.85, 5.86, 0.24], [9.1, 11.21, 0.12], [10.06, 6.49, 2.2], [8.66, 3.0, 6.66], [0.54, 9.8, 10.83], [6.98, 4.14, 2.65], [9.77, 2.88, 11.12], [4.5, 4.51, 8.47], [9.41, 5.35, 7.57], [2.02, 10.05, 7.0], [2.49, 11.84, 8.44], [6.77, 1.72, 2.3], [8.48, 4.71, 9.99], [7.81, 4.1, 0.27], [6.21, 5.77, 0.97], [1.4, 5.0, 5.74]], "Ta": [[2.61, 7.5, 6.76], [2.0, 10.74, 1.42], [5.93, 5.27, 10.43], [11.62, 5.26, 3.59], [7.36, 9.5, 4.08], [5.17, 7.67, 10.96], [0.66, 7.92, 8.9], [2.41, 0.68, 3.54], [8.05, 1.85, 9.01], [6.39, 4.86, 5.11], [9.44, 3.19, 2.3], [2.12, 6.74, 4.11], [4.49, 5.5, 2.81], [1.33, 4.57, 8.26], [4.55, 0.63, 1.51], [0.57, 0.16, 5.84], [11.69, 10.9, 3.42], [7.06, 4.67, 7.87], [3.14, 9.37, 9.15], [2.26, 9.72, 4.37], [11.44, 7.41, 0.11], [10.49, 3.42, 8.79], [10.57, 4.83, 0.34], [7.48, 9.33, 11.41], [4.6, 10.07, 0.11], [3.53, 0.31, 6.07], [10.15, 0.92, 7.46], [5.85, 9.69, 9.19], [7.82, 6.94, 6.08], [7.84, 7.36, 9.17], [11.73, 10.64, 8.36], [5.93, 0.18, 4.39], [8.13, 1.6, 0.34], [10.58, 6.17, 9.69], [3.39, 2.32, 8.38], [3.88, 5.0, 5.91], [5.69, 2.49, 6.66], [7.71, 6.57, 3.13], [5.51, 0.2, 8.16], [4.92, 7.65, 4.63], [10.47, 0.54, 10.28], [3.19, 3.89, 10.82], [11.46, 6.26, 6.5], [5.36, 7.14, 7.67], [11.34, 3.27, 6.12], [2.29, 2.62, 5.84], [11.79, 2.06, 3.63], [9.23, 9.04, 1.79], [8.4, 6.76, 0.02], [3.84, 0.6, 10.67], [9.26, 0.03, 2.7], [1.6, 5.77, 1.36], [5.2, 3.35, 0.92], [11.46, 1.04, 1.06], [0.19, 8.93, 5.81], [2.21, 3.87, 3.46], [9.83, 10.56, 5.75], [3.17, 6.44, 9.39], [5.76, 2.63, 10.02], [0.42, 8.31, 2.54], [7.29, 9.39, 6.77], [3.32, 8.11, 2.02], [4.73, 2.75, 3.85], [9.2, 4.85, 4.74], [7.73, 2.34, 4.43], [1.22, 0.18, 10.84], [10.11, 9.05, 10.43], [6.89, 11.01, 1.74], [0.69, 1.65, 8.36], [6.58, 0.01, 10.81], [7.7, 0.29, 6.4], [8.63, 10.72, 8.8], [2.32, 2.11, 1.1], [9.96, 7.91, 4.43], [10.0, 8.35, 7.6], [4.54, 10.29, 3.17], [0.51, 3.03, 10.87], [2.19, 8.21, 11.51], [6.16, 8.23, 1.78], [4.6, 9.82, 6.41]]}}, "density": {"method": "The volume that VASP's r²SCAN gave after the learned potential's quench.", "known_error": "Against 31 measured amorphous metals it was 3% high on average, and its root-mean-square error in a change was 9%.", "g_per_cm3": 15.3}, "resistivity": {"method": "Calculated by the Kubo–Greenwood formula, in r²SCAN without spin, by our plane-wave PAW DFT code, at 500 eV on a shifted 3×3×3 mesh. The formula's delta function is broadened to a half-width of 0.1 eV at 1/e of its height. The conductivity is averaged over the axes. The structure is VASP's relaxed one, with no thermal motion, so the temperature enters only by the Fermi function. Spin–orbit coupling, localisation beyond the cell, and a real sample's impurities, voids and surfaces are left out.", "known_error": "It narrowly missed our bar on 93 measured amorphous metals with under 40% of Mn, Fe and Co. It was about 10% low on average, and the root-mean-square error of the logarithm was 26% (32% among films), against 53% for one constant. By a split made afterwards, the 71 that are based on transition metals give 21% against 28%, with 83% of clearly different pairs in the right order, where our bar is 85%. All ten that measure over 300 µΩ cm came out at 0.4 to 0.7 of that. Only one of the 93 held nitrogen, and none was a boride or phosphide of an early transition metal.", "cautions": ["Some of these results are doubtful; see the notes after them."], "at_300_k_microohm_cm": 160.0, "at_other_broadenings_microohm_cm": {"0.05 eV": 161.0, "0.2 eV": 154.0, "0.4 eV": 142.0}, "notes_on_the_results": {"cautions": ["In this cell, the program found no broadening at which the conductivity is level at 300 K.", "Among the checked alloys that were calculated at 100 to 200 µΩ cm, one constant did as well as this method (22%), so a small difference from another such alloy may not be real."]}}, "density_of_states": {"method": "Our sums over the same levels, in r²SCAN without spin, by our plane-wave PAW DFT code, each broadened by exp(−x²/s²) with s = 0.15 eV, and counting both spins.", "known_error": "It wasn't checked against measurements. A measured Sommerfeld coefficient is larger than the bare one, by the electrons' coupling to vibrations and spins.", "at_the_fermi_level_per_ev_and_atom": 0.84}, "run_times": ["r²SCAN ground state and Kubo–Greenwood sums in our DFT code (100 atoms): 382 s on 16 vCPUs (AMD EPYC)."]}